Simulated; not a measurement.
{"formula": "RbHgPdCl5", "space_group": "C2/c", "property": "orbital make-up of the electronic states", "method": {"name": "r²SCAN+rVV10, with Löwdin's projections of the states", "program": "our DFT code", "known_error": "In our tests on 61 crystals, our DFT code and VASP agreed within 0.05 eV on a centre and 1 point on a share nine times in ten, but another choice of orbitals often changes a share by 10 to 60% of itself, and typically moves a centre by 0.1 eV, or by 0.3 for an early metal's d and 0.7 for a metal's p."}, "notes": ["Our DFT code projects the states on free atoms' orbitals, made orthogonal by Löwdin's method, and our own script averages over energy, so counts and shares are approximate.", "A shell's centre is the mean energy of the middle 80% of its filled states, over all its element's atoms, and its marks are the means around their 10% and 90% points. Its count includes its share of the bonds, so a formally empty shell has one too.", "Energies are from the valence-band top, and states are counted down to −12 eV, or −17 for Rb 4p, Hg 5d and Cl 3p. A shell may have gaps between its marks, so its centre is a mean and needn't be a level. Weight in a distant band can pull a mark far out, and the centre too.", "The shares of the highest filled and the lowest empty state are means over any states that are degenerate with them. Those within 0.3 eV can differ, since a flatter band nearby can outweigh that state.", "The rest of the states lies in shells that aren't named, such as most elements' outer s, or in no orbital, as between the atoms. Most metals' empty p shells aren't projected on, so their neighbours' counts and shares take in part of that weight.", "These states are calculated without spin–orbit coupling, which would split Hg 5d and Rb 4p."], "caution": "The crystal's structure or ground state is in some doubt; see the notes after the results.", "values": {"filled_shells": {"Rb 4p": {"electrons_per_atom": 6.0, "centre_eV": -9.45, "lower_mark_eV": -9.5, "upper_mark_eV": -9.4}, "Hg 5d": {"electrons_per_atom": 10.0, "centre_eV": -6.0, "lower_mark_eV": -6.3, "upper_mark_eV": -3.9}, "Pd 4d": {"electrons_per_atom": 8.7, "centre_eV": -1.77, "lower_mark_eV": -4.7, "upper_mark_eV": -0.1}, "Cl 3p": {"electrons_per_atom": 5.5, "centre_eV": -2.51, "lower_mark_eV": -5.1, "upper_mark_eV": -0.9}}, "shares_within_0.3_eV_of_the_valence_band_top_percent": {"Pd 4d": 61, "Cl 3p": 33, "Hg 5d": 1, "the rest": 5}, "shares_within_0.3_eV_of_the_conduction_band_bottom_percent": {"Pd 4d": 48, "Cl 3p": 43, "the rest": 8}, "shares_of_the_highest_filled_state_percent": {"Pd 4d": 62, "Cl 3p": 32, "Hg 5d": 1, "the rest": 5}, "shares_of_the_lowest_empty_state_percent": {"Pd 4d": 49, "Cl 3p": 42, "the rest": 9}}, "structure": {"cell": {"a": 9.367, "b": 11.573, "c": 8.537, "beta": 104.09}, "sites": [["Rb", "4e", 0, 0.3613, 0.25], ["Hg", "4e", 0, 0.6883, 0.25], ["Pd", "4a", 0, 0, 0], ["Cl", "4e", 0, 0.0787, 0.25], ["Cl", "8f", 0.1352, 0.1624, 0.6048], ["Cl", "8f", 0.1744, 0.4066, 0.9678]], "relaxed_in": "r²SCAN+rVV10", "starting_structure": "a calculated one from the Alexandria database"}, "ground_state": {"method": "r²SCAN+rVV10", "program": "our DFT code", "energy_above_hull_meV_per_atom": 85, "magnetic_order": "none"}, "notes_on_the_results": {"notes": ["The highest energy at which Rb 4p holds most of the states is −9.35 eV, and the next band begins 2.95 eV above that.", "The remaining notes are on the crystal's structure and ground state.", "In our tests on compounds of Rh, Ir, Pd, Pt or Au with oxygen or a halogen, so narrow a gap in r²SCAN+rVV10 was typically 45 to 65% narrower than HSE06's, which may itself be too wide."]}, "run_times": {"this_property": ["Our DFT code, r²SCAN+rVV10 single point with density of states (16 atoms, 4×4×4 k-mesh, 448-point k-mesh for the density of states): 46 s on 16 vCPUs (Intel Xeon)."]}}